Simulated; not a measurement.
{"material": "amorphous SiO₂/largely crystalline HfO₂ with an oxide layer of 75% Zr and 25% Pb", "family": "dipole layers between amorphous silica and largely crystalline hafnia", "design": {"dopant": "Zr", "codopant": "Pb", "share": 25}, "added_cations_1e14_per_cm2": {"Pb": 1.81, "Zr": 5.44}, "method": "Learned potentials made this structure. NEP89 quenched the two films, and PET-MAD relaxed them, and then, with every mass set to 25 u, melted the middle of the stack at 5000 K, held it at 3200 K for 4.5 ps, cooled it to 1400 K in 9 ps and then to 100 K, and relaxed it. r²SCAN at 500 eV (PAW, Γ point, dipole correction) then relaxed it for up to 12 steps, towards 0.12 eV/Å. Atoms tagged 0 stayed where the potentials put them, and those tagged 2 moved as one body. The undoped stacks' and crystalline oxides' values were calculated beforehand in the DFT code, with the same PAW files. A threshold shift is the vacuum step of a blank, which is the same stack with a layer of HfO₂, less this stack's.", "check_against_measurements": "This method missed its check: for six elements, differences between mean shifts were 0.32 V off, where 0.25 was allowed and predicting no change gives 0.44. That supports a large change's direction, and not its size. The other quantities are unchecked. No measured shift was compared for Pb. No measured shift was compared for Zr.", "limits": "There is no silicon channel, gate metal or fixed charge, and the layer was put at the interface by hand. The potentials have no explicit long-range electrostatics. PET-MAD's energies favour large dipoles more than r²SCAN's do, so it probably exaggerates differences between layers. The slab's free faces can set its gap. The melt's height is fixed by an assumed volume for each oxide, which the added thickness mostly repeats.", "note": "This is one small glass. Its step scatters from glass to glass by 0.6 to 1.2 V, depending on the layer, so only the mean of many is a prediction. A state's shares are as the DFT code divides it among the atoms, and another division would give other shares.", "zero_of_the_shifts": "The blank only adds HfO₂ to HfO₂, which should shift nothing, yet its vacuum step lies 0.26 ± 0.05 V from that of the stack with no layer, for an unknown cause. So the zero of these shifts is unsure by about that much, and those from the blank were mostly more negative than the measured ones. This layer's mean shift is negative from the blank and positive from the stack with no layer, so the calculation doesn't show which way it moves a threshold.", "threshold_shift_of_all_cells_V": {"mean": -0.246, "standard_error": 0.059, "cells": 128, "mean_from_the_stack_with_no_layer": 0.019}, "r2SCAN": {"vacuum_step_hafnia_less_silica_eV": -1.137, "slab_gap_eV": 4.32, "highest_filled_state_shares": {"O": 0.86, "Si": 0.0, "Hf": 0.03, "Zr": 0.01, "Pb": 0.09}, "lowest_empty_state_shares": {"O": 0.37, "Si": 0.01, "Hf": 0.16, "Zr": 0.31, "Pb": 0.15}, "threshold_shift_V": -0.356, "largest_force_left_eV_per_angstrom": 0.108, "dopants": {"Pb": {"effective_coordination_number": 3.67, "oxygen_bond_angstrom": 2.438, "share_of_its_oxygens_on_Si": 0.25, "share_of_its_oxygens_on_Hf": 0.62}, "Zr": {"effective_coordination_number": 5.32, "oxygen_bond_angstrom": 2.082, "share_of_its_oxygens_on_Si": 0.39, "share_of_its_oxygens_on_Hf": 0.57}}, "Si_O_Si_bridges": 42, "oxygens_on_one_Si": 12, "O_O_bonds": 0}, "HSE06_on_that_structure": {"vacuum_step_hafnia_less_silica_eV": -1.227, "slab_gap_eV": 5.253}, "structure_from_the_learned_potentials": {"cell_angstrom": [10.5, 10.5, 29.0], "elements": "O Si Si O O Si Si O O Si O O Si O O O O O Si O O O O O O O O O Si O O Si O O O Si Si O O O Si O O O Si O O Si O O Si Si Si O Si O O O O Si O O Si Si Si O Si Si O O O O Hf Hf O Hf Hf O O O Hf Hf O O O O O O O O O O Hf O O O Hf Hf Hf O O O O O O Hf O Hf O O O O O O O O O Hf Hf Hf O O O Hf O O O Hf O O Hf Hf Hf O O Hf O O Hf O O Hf O Hf Zr O Pb O O O Zr O Zr Zr O O O O Zr O O O O Zr Pb O", "tags": "1000101111101001001100001010101011101111000010000101110001101010001001101211121122121222121222211212211122211212112222212111111212112122221111221111111111111111111111", "positions_angstrom": [[10.28, 10.34, 10.027], [2.773, 7.508, 5.984], [5.548, 6.995, 6.788], [3.584, 1.217, 7.729], [2.528, 7.515, 19.429], [3.217, 6.475, 8.494], [0.117, 4.832, 10.411], [2.561, 1.417, 10.188], [4.638, 10.297, 9.778], [10.468, 6.916, 15.814], [8.491, 2.347, 9.241], [2.497, 7.604, 7.583], [1.8, 2.242, 11.35], [8.548, 8.969, 5.826], [0.393, 4.509, 6.562], [1.212, 8.809, 11.693], [6.854, 7.806, 7.3], [10.115, 5.268, 8.925], [3.907, 1.174, 9.311], [6.239, 8.909, 11.546], [9.142, 8.653, 8.396], [6.147, 5.694, 6.026], [2.276, 0.732, 5.596], [8.913, 0.657, 7.363], [1.228, 3.648, 10.692], [10.33, 0.14, 5.218], [0.615, 1.22, 11.828], [8.212, 4.478, 7.269], [0.161, 10.123, 11.602], [4.796, 1.503, 5.446], [9.271, 4.271, 11.079], [2.027, 4.667, 6.516], [2.874, 6.936, 10.062], [9.463, 10.146, 12.658], [4.888, 2.38, 9.73], [0.05, 9.358, 8.816], [5.458, 3.86, 9.51], [2.562, 3.628, 15.179], [0.968, 0.64, 14.325], [4.837, 8.584, 13.947], [6.69, 4.342, 6.727], [7.545, 0.778, 5.102], [4.416, 7.71, 5.831], [2.776, 3.269, 6.106], [6.003, 10.29, 10.716], [5.593, 3.934, 7.869], [2.401, 5.958, 5.548], [9.656, 5.201, 7.378], [9.346, 6.672, 6.767], [8.07, 2.238, 11.973], [8.824, 0.057, 5.831], [4.619, 5.256, 12.002], [1.447, 7.503, 10.671], [0.749, 8.024, 9.353], [1.202, 10.078, 5.924], [2.55, 5.073, 8.004], [4.798, 6.534, 8.148], [0.66, 6.154, 11.227], [4.534, 4.887, 10.378], [6.364, 1.635, 5.859], [6.877, 3.994, 10.25], [6.475, 1.238, 7.442], [8.192, 3.144, 10.642], [3.366, 1.736, 6.213], [7.773, 1.135, 8.425], [0.888, 9.844, 7.514], [5.968, 8.03, 12.913], [8.456, 7.984, 7.092], [6.737, 3.186, 5.614], [5.506, 6.581, 12.318], [7.214, 0.171, 9.662], [1.851, 8.677, 5.33], [4.498, 8.648, 19.716], [4.599, 2.186, 23.472], [9.156, 0.523, 15.581], [8.05, 3.254, 19.784], [2.905, 5.784, 18.522], [2.848, 1.038, 23.896], [0.027, 3.275, 13.651], [6.296, 7.647, 16.601], [2.846, 10.104, 22.369], [6.351, 10.102, 22.367], [3.331, 10.389, 15.714], [4.599, 3.439, 21.89], [8.477, 9.334, 17.703], [6.351, 8.729, 23.837], [9.849, 8.728, 23.848], [8.11, 8.691, 21.885], [2.977, 4.592, 20.243], [2.847, 6.29, 23.897], [6.331, 4.565, 20.267], [4.599, 0.714, 22.081], [9.846, 4.848, 22.373], [8.098, 5.967, 22.077], [6.35, 1.037, 23.895], [2.89, 9.946, 20.207], [8.272, 8.755, 19.647], [4.598, 7.437, 23.469], [2.711, 1.618, 14.757], [1.091, 8.691, 21.885], [8.101, 3.441, 21.888], [4.902, 6.867, 18.936], [9.785, 4.699, 20.293], [9.816, 2.282, 19.404], [1.098, 0.718, 22.08], [2.845, 4.85, 22.375], [4.597, 5.964, 22.082], [1.023, 3.201, 19.802], [10.096, 7.49, 19.695], [6.35, 3.479, 23.843], [4.388, 9.621, 17.938], [8.101, 0.718, 22.077], [6.417, 2.092, 19.547], [8.125, 4.488, 18.16], [1.098, 3.44, 21.893], [2.844, 8.73, 23.837], [6.348, 6.289, 23.896], [8.101, 2.184, 23.47], [6.348, 4.851, 22.372], [9.732, 5.848, 18.605], [4.6, 8.689, 21.885], [7.676, 2.255, 14.45], [4.744, 4.463, 18.246], [4.75, 3.173, 19.775], [1.295, 9.886, 17.971], [2.728, 2.079, 19.479], [6.158, 4.826, 16.016], [8.1, 7.437, 23.468], [7.301, 7.787, 13.872], [9.844, 3.477, 23.847], [3.019, 0.713, 17.949], [1.066, 8.9, 19.736], [1.095, 7.438, 23.47], [4.745, 2.241, 14.704], [9.845, 6.285, 23.897], [9.849, 10.099, 22.37], [9.848, 1.034, 23.898], [1.096, 5.965, 22.081], [4.887, 9.091, 15.88], [1.665, 1.548, 16.628], [10.272, 8.517, 15.471], [4.364, 3.927, 16.247], [2.848, 3.479, 23.848], [1.098, 2.184, 23.475], [1.594, 4.549, 13.708], [2.581, 2.539, 12.745], [7.316, 1.541, 16.596], [0.595, 6.754, 17.28], [4.304, 2.172, 17.361], [6.521, 10.118, 15.654], [6.101, 2.273, 13.19], [7.841, 6.901, 18.901], [8.02, 8.648, 15.897], [9.515, 1.54, 13.578], [0.629, 6.052, 14.636], [6.369, 9.419, 20.126], [8.843, 6.56, 16.06], [1.089, 4.656, 18.46], [0.44, 10.403, 16.125], [5.54, 4.097, 12.711], [5.71, 0.852, 11.912], [9.835, 9.945, 20.267], [3.157, 5.336, 12.676], [6.384, 5.896, 17.917], [7.615, 5.443, 14.307], [3.402, 5.675, 16.607]]}, "structure_after_r2SCAN": {"cell_angstrom": [10.5, 10.5, 29.0], "elements": "O Si Si O O Si Si O O Si O O Si O O O O O Si O O O O O O O O O Si O O Si O O O Si Si O O O Si O O O Si O O Si O O Si Si Si O Si O O O O Si O O Si Si Si O Si Si O O O O Hf Hf O Hf Hf O O O Hf Hf O O O O O O O O O O Hf O O O Hf Hf Hf O O O O O O Hf O Hf O O O O O O O O O Hf Hf Hf O O O Hf O O O Hf O O Hf Hf Hf O O Hf O O Hf O O Hf O Hf Zr O Pb O O O Zr O Zr Zr O O O O Zr O O O O Zr Pb O", "tags": "1000101111101001001100001010101011101111000010000101110001101010001001101211121122121222121222211212211122211212112222212111111212112122221111221111111111111111111111", "positions_angstrom": [[10.292, 10.353, 10.014], [2.773, 7.508, 5.984], [5.548, 6.995, 6.788], [3.584, 1.217, 7.729], [2.895, 7.525, 19.044], [3.217, 6.475, 8.494], [0.151, 4.845, 10.391], [2.627, 1.391, 10.137], [4.694, 10.24, 9.702], [10.812, 7.087, 15.476], [8.509, 2.382, 9.164], [2.497, 7.604, 7.583], [1.847, 2.263, 11.242], [8.548, 8.969, 5.826], [0.393, 4.509, 6.562], [1.248, 8.844, 11.672], [6.854, 7.806, 7.3], [10.115, 5.268, 8.925], [3.98, 1.136, 9.285], [6.425, 8.775, 11.286], [9.142, 8.653, 8.396], [6.147, 5.694, 6.026], [2.276, 0.732, 5.596], [8.913, 0.657, 7.363], [1.27, 3.656, 10.581], [10.33, 0.14, 5.218], [0.655, 1.268, 11.745], [8.212, 4.478, 7.269], [0.195, 10.156, 11.585], [4.796, 1.503, 5.446], [9.312, 4.27, 11.065], [2.027, 4.667, 6.516], [2.892, 6.958, 10.052], [9.495, 10.214, 12.634], [5.008, 2.305, 9.732], [0.05, 9.358, 8.816], [5.492, 3.816, 9.48], [2.72, 3.608, 15.019], [1.108, 0.629, 14.164], [5.044, 8.406, 13.628], [6.69, 4.342, 6.727], [7.545, 0.778, 5.102], [4.416, 7.71, 5.831], [2.776, 3.269, 6.106], [6.064, 10.205, 10.634], [5.593, 3.934, 7.869], [2.401, 5.958, 5.548], [9.656, 5.201, 7.378], [9.346, 6.672, 6.767], [8.094, 2.208, 11.828], [8.824, 0.057, 5.831], [4.748, 5.211, 11.875], [1.469, 7.522, 10.667], [0.742, 8.02, 9.356], [1.202, 10.078, 5.924], [2.55, 5.073, 8.004], [4.798, 6.534, 8.148], [0.704, 6.152, 11.214], [4.509, 4.812, 10.286], [6.364, 1.635, 5.859], [6.921, 4.049, 10.181], [6.475, 1.238, 7.442], [8.228, 3.18, 10.556], [3.366, 1.736, 6.213], [7.773, 1.135, 8.425], [0.888, 9.844, 7.514], [6.213, 7.881, 12.635], [8.456, 7.984, 7.092], [6.737, 3.186, 5.614], [5.767, 6.448, 12.026], [7.271, 0.171, 9.634], [1.851, 8.677, 5.33], [4.841, 8.64, 19.25], [4.938, 2.25, 22.934], [9.337, 0.871, 15.389], [8.39, 3.289, 19.278], [3.163, 5.853, 17.998], [3.187, 1.101, 23.358], [0.123, 3.39, 13.541], [6.61, 7.63, 16.216], [3.185, 10.167, 21.831], [6.69, 10.166, 21.829], [3.654, 10.42, 15.37], [4.937, 3.503, 21.353], [8.879, 9.427, 17.21], [6.69, 8.793, 23.299], [10.188, 8.792, 23.311], [8.448, 8.755, 21.348], [3.236, 4.643, 19.715], [3.185, 6.354, 23.36], [6.682, 4.68, 19.65], [4.938, 0.778, 21.544], [10.185, 4.912, 21.835], [8.437, 6.031, 21.54], [6.688, 1.101, 23.358], [3.236, 10.005, 19.657], [8.603, 8.796, 19.139], [4.937, 7.5, 22.931], [2.834, 1.594, 14.558], [1.429, 8.754, 21.348], [8.44, 3.505, 21.351], [5.204, 6.889, 18.461], [10.123, 4.736, 19.748], [10.132, 2.297, 18.907], [1.436, 0.782, 21.542], [3.184, 4.914, 21.838], [4.936, 6.028, 21.545], [1.319, 3.265, 19.271], [10.385, 7.478, 19.246], [6.689, 3.542, 23.306], [4.751, 9.63, 17.511], [8.439, 0.781, 21.539], [6.732, 2.154, 19.124], [8.483, 4.488, 17.643], [1.436, 3.503, 21.355], [3.183, 8.794, 23.299], [6.687, 6.353, 23.358], [8.439, 2.248, 22.933], [6.687, 4.914, 21.835], [10.041, 5.899, 18.053], [4.938, 8.753, 21.348], [7.756, 2.443, 14.279], [4.918, 4.524, 17.797], [4.973, 3.138, 19.225], [1.634, 9.81, 17.546], [3.014, 2.103, 19.125], [6.451, 4.806, 15.691], [8.439, 7.5, 22.931], [7.574, 7.681, 13.547], [10.183, 3.54, 23.309], [3.312, 0.648, 17.66], [1.369, 8.825, 19.26], [1.434, 7.501, 22.932], [4.887, 2.242, 14.538], [10.184, 6.349, 23.36], [10.188, 10.162, 21.833], [10.187, 1.097, 23.36], [1.435, 6.029, 21.544], [5.116, 9.033, 15.502], [1.906, 1.536, 16.424], [10.464, 8.639, 15.092], [4.624, 3.956, 15.858], [3.187, 3.543, 23.31], [1.436, 2.247, 22.937], [1.786, 4.575, 13.57], [2.675, 2.582, 12.593], [7.314, 1.473, 16.398], [1.039, 6.953, 16.907], [4.649, 2.171, 17.178], [6.757, 10.062, 15.181], [6.206, 2.208, 13.021], [8.165, 6.938, 18.434], [8.214, 8.57, 15.448], [9.602, 1.659, 13.474], [0.936, 6.218, 14.296], [6.713, 9.468, 19.613], [9.255, 6.553, 15.826], [1.38, 4.68, 17.868], [0.497, 10.496, 15.974], [5.608, 4.02, 12.581], [5.75, 0.664, 11.898], [10.179, 9.968, 19.74], [3.329, 5.403, 12.586], [6.702, 5.817, 17.607], [8.023, 5.219, 14.08], [3.718, 5.776, 16.08]]}, "run_times": ["melt and quench of 2 cells with the learned potential PET-MAD, 64 runs (166 atoms): 2,293 to 5,320 s each on 4 vCPUs (AMD EPYC, Intel Xeon).", "r²SCAN relaxation, 128 runs (166 atoms): 128 to 1,080 s each on 16 vCPUs (AMD EPYC, Intel Xeon).", "HSE06 single point, 4 runs (166 atoms): 468 to 737 s each on 16 vCPUs (AMD EPYC, Intel Xeon)."]}